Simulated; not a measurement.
{"formula": "C8H9N5O2S", "space_group": "P-1", "property": "effective masses", "method": {"name": "r²SCAN+rVV10 without spin–orbit coupling or phonons, as the bare bands' conductivity masses, averaged over each edge's carriers at 300 K", "program": "The DFT code and BoltzTraP2 26.3.1"}, "notes": ["A carrier's mass is the harmonic mean over directions.", "The distance to the next band is the least at one k-point, among the states within 0.1 eV of the edge.", "Coordinates of k are in the reciprocal axes of the conventional cell.", "The remaining notes are on the crystal's structure and ground state.", "In a crystal of molecules, the gap in r²SCAN+rVV10 was typically 35 to 45% narrower than by G₀W₀ in our tests."], "values": {"electron_mass_mₑ": 6.9, "electron_masses_by_direction_mₑ": {"at 17° from the normal to the ac plane": 3.7, "at 27° from [10−1]": 8.3, "at 10° from [1−11]": 21}, "electron_density_of_states_mass_mₑ": 7.5, "effective_density_of_conduction_states_at_300_K_per_cm3": 5.2e+20, "conduction_bottom_at": "zone-boundary point k = (0.5, 0, −0.5)", "distance_to_the_next_conduction_band_eV": 0.01, "hole_mass_mₑ": 5.3, "hole_masses_by_direction_mₑ": {"at 14° from [110]": 2.2, "at 11° from [01−1]": 13, "at 13° from [1−1−1]": 33}, "hole_density_of_states_mass_mₑ": 6.1, "effective_density_of_valence_states_at_300_K_per_cm3": 3.8e+20, "valence_top_at": "zone-boundary point k = (0.5, 0, −0.5)", "distance_to_the_next_valence_band_eV": 0.1}, "structure": {"cell": {"a": 6.605, "b": 7.157, "c": 11.266, "alpha": 91.87, "beta": 94.04, "gamma": 110.75}, "sites": [["C", "2i", 0.0609, 0.2784, 0.4603], ["C", "2i", 0.0397, 0.8093, 0.7488], ["C", "2i", 0.0804, 0.738, 0.6394], ["C", "2i", 0.1421, 0.1383, 0.2416], ["C", "2i", 0.2446, 0.2251, 0.453], ["C", "2i", 0.2826, 0.1559, 0.3428], ["C", "2i", 0.3949, 0.2435, 0.5622], ["C", "2i", 0.4343, 0.217, 0.8751], ["H", "2i", 0.0291, 0.3325, 0.5454], ["H", "2i", 0.177, 0.0859, 0.1569], ["H", "2i", 0.1516, 0.1797, 0.9512], ["H", "2i", 0.2202, 0.6932, 0.6341], ["H", "2i", 0.3056, 0.4239, 0.9206], ["H", "2i", 0.311, 0.141, 0.6277], ["H", "2i", 0.4509, 0.3947, 0.605], ["H", "2i", 0.4235, 0.1139, 0.3341], ["H", "2i", 0.463, 0.7916, 0.4584], ["O", "2i", 0.1229, 0.8609, 0.9792], ["O", "2i", 0.3057, 0.674, 0.8665], ["N", "2i", 0.1055, 0.6849, 0.2462], ["N", "2i", 0.2444, 0.6676, 0.2007], ["N", "2i", 0.2863, 0.2766, 0.9194], ["N", "2i", 0.3831, 0.6215, 0.1514], ["N", "2i", 0.4332, 0.0348, 0.8529], ["S", "2i", 0.2279, 0.8384, 0.8735]], "relaxed_in": "r²SCAN+rVV10", "starting_structure": "a measured one from the Crystallography Open Database"}, "ground_state": {"method": "r²SCAN+rVV10", "program": "dft", "energy_above_hull_meV_per_atom": 288, "magnetic_order": "none"}, "notes_on_the_results": {"notes": ["The remaining notes are on the crystal's structure and ground state.", "Its volume ends 6% smaller than in the measured structure from which it began. The calculation leaves out thermal and zero-point expansion."], "on_the_method": {"known_error": "We have no test on crystals of molecules or on bands as narrow as its electrons' and holes', whose masses depend strongly on the functional, and whose real carriers often hop as small polarons."}}, "run_times": {"this_property": ["r²SCAN+rVV10 single point with band energies, 5 runs (50 atoms, 18 k-points): from 20 s (bands at 40 k-points) to 53 s (bands at 320 k-points) on 16 vCPUs (Intel Xeon), summing to 3.2 min.", "BoltzTraP2, band interpolation and Boltzmann transport (50 atoms, 7 bands, 365 irreducible k-points): 5 s on 4 vCPUs (AMD EPYC).", "Together these used 52 vCPU-minutes."]}}